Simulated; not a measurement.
{"formula": "Zn(NH3)2Se4", "space_group": "P2_1", "property": "Seebeck coefficient against doping and temperature", "of": {"carriers": "holes"}, "method": {"name": "Boltzmann equation at a constant relaxation time, on HSE06's bands with spin–orbit coupling, as our own script fitted them to its levels and r²SCAN's", "program": "The DFT code and BoltzTraP2 26.3.1", "known_error": "In our only tests with gaps over 1 eV in r²SCAN, on three oxides and TiCoSb, whose gaps reach 2.2 eV, it fell short of all 14 measured coefficients, typically by a third. Our checks add no k-points between the lines that a note describes, so a value can occasionally be off by several times what they show, above all where many bands cross near an edge, as in a supercell."}, "notes": ["Each mass is that of one parabolic band with as many holes and the same conductivity or Seebeck coefficient.", "The values without an axis are for grains of all orientations side by side. In so low a symmetry the axes are the conductivity's principal ones, which are found anew at each doping and temperature.", "While one sign of carrier conducts, the coefficient depends on how the relaxation time changes with energy, and not on its length. The second set of values has scattering in proportion to the density of states, which in doped crystals missed measurements by more, nearly always falling short, and sometimes had the wrong sign.", "The highest power factor is sought among the dopings of 10¹⁷ to 10²¹ per cm³ that give the coefficient the carriers' own sign, and leave the Fermi level within 0.5 eV of the gap.", "Doping only moves the Fermi level in the static crystal's bands, which is crude at 10²¹ per cm³. Phonon drag and polarons are left out, and whether the crystal can be so doped or so heated isn't calculated.", "The remaining notes are on the crystal's structure and ground state.", "The gap in r²SCAN+rVV10 is typically 20 to 30% too narrow, by our tests."], "values": {"net_doping_per_cm3": [1e+18, 1e+19, 1e+20, 1e+21], "seebeck_coefficient_microvolt_per_K": {"300 K": [605, 408, 223, 80], "600 K": [704, 506, 310, 127], "900 K": [744, 546, 348, 154]}, "seebeck_coefficient_with_scattering_by_density_of_states_microvolt_per_K": {"300 K": [513, 317, 140, 31], "600 K": [626, 429, 236, 72], "900 K": [686, 488, 291, 109]}, "seebeck_coefficient_by_axis_microvolt_per_K": {"best conducting": {"300 K": [617, 420, 234, 84], "600 K": [710, 512, 316, 129], "900 K": [746, 548, 350, 153]}, "second": {"300 K": [586, 389, 202, 60], "600 K": [680, 482, 286, 136], "900 K": [754, 556, 359, 173]}, "third": {"300 K": [580, 383, 201, 83], "600 K": [698, 500, 306, 109], "900 K": [726, 528, 330, 139]}}, "conductivity_over_relaxation_time_1e18_per_ohm_m_s": {"300 K": [0.019, 0.19, 1.8, 14], "600 K": [0.014, 0.14, 1.4, 11], "900 K": [0.011, 0.11, 1.0, 8.8]}, "conductivity_over_relaxation_time_by_axis_1e18_per_ohm_m_s": {"best conducting": {"300 K": [0.037, 0.37, 3.6, 31], "600 K": [0.029, 0.29, 2.9, 24], "900 K": [0.022, 0.22, 2.2, 19]}, "second": {"300 K": [0.011, 0.11, 0.99, 5.7], "600 K": [0.0066, 0.066, 0.63, 4.6], "900 K": [0.0046, 0.046, 0.46, 3.9]}, "third": {"300 K": [0.0095, 0.094, 0.85, 5.4], "600 K": [0.0061, 0.061, 0.59, 4.5], "900 K": [0.0045, 0.045, 0.44, 3.4]}}, "undoped_seebeck_coefficient_microvolt_per_K": {"900 K": -699}, "undoped_seebeck_coefficient_with_scattering_by_density_of_states_microvolt_per_K": {"900 K": -979}, "undoped_seebeck_coefficient_by_axis_microvolt_per_K": {"best conducting": {"900 K": -1033}, "second": {"900 K": -492}, "third": {"900 K": 793}}, "undoped_conductivity_over_relaxation_time_1e18_per_ohm_m_s": {"900 K": 0.00018}, "undoped_conductivity_over_relaxation_time_by_axis_1e18_per_ohm_m_s": {"best conducting": {"900 K": 0.00034}, "second": {"900 K": 0.00015}, "third": {"900 K": 5.5e-05}}, "undoped_carriers_of_each_sign_per_cm3": {"900 K": 3200000000000000.0}, "fermi_level_below_the_valence_band_top_eV": {"300 K": [-0.11, -0.05, 0.02, 0.12], "600 K": [-0.29, -0.17, -0.05, 0.1], "900 K": [-0.5, -0.33, -0.14, 0.06]}, "conductivity_mass_in_electron_masses": {"300 K": [1.5, 1.5, 1.6, 2.0], "600 K": [2.0, 2.0, 2.1, 2.5], "900 K": [2.7, 2.7, 2.7, 3.2]}, "seebeck_mass_in_electron_masses": {"300 K": [2.4, 2.4, 2.5, 2.8], "600 K": [2.6, 2.6, 2.6, 2.4], "900 K": [2.3, 2.3, 2.3, 2.1]}, "highest_power_factor_over_relaxation_time_1e10_W_per_m_K2_s": {"300 K": 11, "600 K": 20, "900 K": 22}, "doping_at_that_power_factor_per_cm3": {"300 K": 4e+20, "600 K": 5e+20, "900 K": 7e+20}, "seebeck_coefficient_at_that_power_factor_microvolt_per_K": {"300 K": 136, "600 K": 174, "900 K": 189}, "gap_of_these_bands_eV": 1.8}, "structure": {"cell": {"a": 5.75, "b": 11.36, "c": 6.334, "beta": 113.74}, "sites": [["Zn", "2a", 0.1708, 0, 0.1148], ["N", "2a", 0.1521, 0.1176, 0.8659], ["N", "2a", 0.1884, 0.5072, 0.8945], ["H", "2a", 0.0307, 0.6411, 0.2338], ["H", "2a", 0.1887, 0.5135, 0.7339], ["H", "2a", 0.2284, 0.0868, 0.7556], ["H", "2a", 0.3056, 0.4385, 0.9737], ["H", "2a", 0.2748, 0.5818, 0.9806], ["H", "2a", 0.2472, 0.1932, 0.937], ["Se", "2a", 0.0302, 0.8197, 0.6162], ["Se", "2a", 0.2853, 0.8092, 0.0199], ["Se", "2a", 0.3847, 0.2758, 0.4246], ["Se", "2a", 0.4621, 0.0709, 0.4878]], "relaxed_in": "r²SCAN+rVV10", "starting_structure": "a calculated one from the Materials Project"}, "ground_state": {"method": "r²SCAN+rVV10", "program": "dft", "energy_above_hull_meV_per_atom": 0, "magnetic_order": "none"}, "notes_on_the_results": {"notes": ["The bands are r²SCAN's, corrected by a fit to HSE06's own levels at 37 k-points. Near the edges the fit misses a point that is left out of it by about 4 meV, on average.", "The bands have a gap of 1.80 eV, against a gap of 1.25 eV in r²SCAN with spin–orbit coupling.", "Within 0.3 eV of their top, the valence bands have maxima at a point near k = (0.26, 0, −0.24) (2 valleys, in one spin–orbit branch), at a point near k = (0.28, 0, −0.24) (2 valleys, in one spin–orbit branch, 0.02 eV lower), at a point near k = (0.28, 0, −0.24) (2 valleys, in one spin–orbit branch, 0.10 eV lower), at the zone-boundary point k = (0.5, 0, 0) (one valley, 0.11 eV lower) and further off at other points. Here k is in the reciprocal axes of the conventional cell. Valleys with a barrier of under 15 meV between them count as one. Where the coupling parts the spins, a valley that is named for a point may lie beside it. Where two bands cross, the interpolation can make the crossing look like a valley.", "The sums count the calculated bands' states within 1.2 eV of the band edges, with BoltzTraP2's limit on the Fermi function's argument (fd._FD_XMAX) set to 60. For the second set, our script finds the mean squared velocity at each energy in bins of 0.005 meV, on up to eight randomly shifted k-meshes.", "BoltzTraP2 interpolated the bands from 1,260 k-points that symmetry leaves distinct, and misses further points near the edges by about 1 meV. The crystal's lattice planes lie up to 11.4 Å apart, so each k-point near a band edge was put on a line of 12 across the zone, at right angles to those planes. As a check, the sums were repeated with lines of half as many, and with a Fourier series that is smoother from one line to the next, each time with other random shifts. That changes the given tables of Seebeck coefficients and conductivities by 2% or less, with a coefficient's size taken as at least 86 μV/K and at most 500.", "The undoped values hang on the gap, and the coefficient above all on the assumption that electrons and holes have the same relaxation time. At 900 K they hold only for a perfect crystal, since a real one's defects can outnumber so few carriers. At 300 and 600 K so few carriers cross the gap that they aren't given."]}, "run_times": {"this_property": ["r²SCAN single point, 2 runs (26 atoms): 14 s (24 k-points) and 63 s (126 k-points) on 4 vCPUs.", "r²SCAN single point with band energies, 3 runs (26 atoms, 24 k-points): from 38 s (bands at 78 k-points) to 57 s (bands at 39 k-points) on 4 vCPUs, summing to 2.5 min.", "r²SCAN single point with band energies (26 atoms, 24 k-points, bands at 27 k-points): 19 s on 16 vCPUs (Intel Xeon Platinum 8259CL).", "r²SCAN+SOC single point with band energies, 10 runs (26 atoms, 24 k-points): from 26 s (bands at 7 k-points) to 3.1 min (bands at 63 k-points) on 16 vCPUs (Intel Xeon), summing to 19 min.", "Gaussian-process model of a hybrid's correction to the bands, 3 runs: 4 to 5 s each on 4 vCPUs (Intel Xeon), summing to 14 s.", "HSE06+SOC single point with band energies, 3 runs (26 atoms, 12 k-points, light settings): from 4.1 min (bands at 9 k-points) to 5.7 min (bands at 12 k-points) on 32 vCPUs (Intel Xeon), summing to 14 min.", "r²SCAN+SOC single point with band energies, 10 runs (26 atoms, 24 k-points): from 2.1 min to 5.5 min (both of those: bands at 78 k-points) on 16 vCPUs (Intel Xeon), summing to 30 min.", "BoltzTraP2, band interpolation and Boltzmann transport, 3 runs (26 atoms, 18 bands): from 14 s (1,260 irreducible k-points) to 43 s (1,072 irreducible k-points) on 4 vCPUs, summing to 97 s.", "BoltzTraP2, band interpolation and search for valleys (26 atoms, 18 bands, 481 irreducible k-points): 7 s on 4 vCPUs (Intel Xeon).", "Together these used 21 vCPU-hours."]}}